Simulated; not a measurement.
{"material": "amorphous Ni₆₀Al₂₈Si₁₂", "family": "amorphous metals", "design": {"base": "Ni", "second": "Al", "second_percent": 28, "third": "Si", "third_percent": 12, "fourth": null, "fourth_percent": 0}, "nominal_atomic_percent": {"Al": 28.0, "Ni": 60.0, "Si": 12.0}, "method": "One cell of this glass, which learned potentials quenched from the melt and DFT then relaxed. One cell's values scatter about the glass's. So fast a quench leaves more disorder than a real glass has, and the composition may really crystallise or unmix. VASP then calculated the cells in r²SCAN at one k-point, without spin. A cell counts as relaxed if no force is over 0.15 eV/Å. For the moduli, our DFT code relaxed the atoms of this cell further, to a tolerance of 0.01 eV/Å, in r²SCAN at one k-point, at VASP's volume and with spin treated as in VASP. No atom moved by more than 0.03 Å. Our DFT code then relaxed the atoms again under each of six strains, at ±1%. A cell gives no moduli if an atom then moves by over 0.15 Å. One k-point is coarse for a metal, so a finer mesh could move the moduli either way. The moduli are Voigt's averages, an upper bound. Neighbours are counted within the mean of their solid-angle shells, and their means are over the atoms. The mean bond length averages each kind of bond's median. The formation energy is from the elements' crystals and molecules, whose runs had their own cutoff and k-meshes, with no correction.", "check_against_measurements": {"summary": "Against measurements on amorphous metals, this method's mean error, and its root-mean-square error in a change, were: density 3% high and 9% (31 cases); Young's modulus 9% low and 17% (58 cases, and 2 with no value). Over amorphous materials of all sorts, they were 1% high and 2% for 50 bond lengths, and 1% high and 13% for 53 coordination numbers. No formation energy or thermal conductivity was compared. Magnetisations were compared almost only for alloys rich in Fe, Co and Ni. The spins start parallel, so a dilute alloy can keep a moment here and really be no ferromagnet, as Co₄₅Y₅₅ did, with 0.12 T. Moduli for which DFT relaxed the atoms under strain, as here, weren't compared with measurements. In those that were, a learned potential proposed how the atoms shift, which relaxes them less fully, and so gives stiffer values. So this record's method is probably further below measured moduli, on average, than that comparison shows.", "properties": {"density": {"bar": "missed, with an error in a change of 9%, against a bar of 5.5% and 80% for predicting no change", "least_change_taken_as_resolved": "10%"}, "Young's modulus": {"bar": "unchecked", "least_change_taken_as_resolved": "22%"}}}, "atoms_in_the_cell": {"Al": 28, "Ni": 60, "Si": 12}, "density_g_per_cm3": 6.638, "youngs_modulus_gpa": 155.881, "mean_coordination": 12.22, "mean_bond_length_angstrom": 2.53, "formation_energy_ev_per_atom": -0.455, "bulk_modulus_gpa": 178.973, "shear_modulus_gpa": 57.527, "failures": [], "structure_from_the_learned_potential": {"cubic_cell_side_angstrom": 10.479, "positions_angstrom": {"Al": [[6.92, 9.174, 10.357], [4.774, 9.445, 1.478], [3.708, 0.615, 4.006], [9.767, 4.879, 4.046], [9.58, 0.334, 4.902], [6.3, 1.363, 7.285], [1.018, 1.829, 2.1], [3.855, 6.746, 4.944], [3.943, 8.041, 7.433], [7.688, 5.219, 5.617], [6.592, 7.835, 5.314], [4.936, 10.003, 5.877], [7.275, 5.324, 1.401], [7.721, 1.564, 3.39], [6.594, 2.861, 9.526], [9.152, 3.305, 1.956], [4.687, 3.995, 7.436], [8.597, 6.81, 9.936], [0.563, 8.058, 10.222], [1.523, 7.654, 6.329], [8.901, 2.446, 7.98], [1.859, 9.337, 2.573], [2.673, 4.395, 9.25], [1.243, 6.812, 3.493], [9.014, 5.095, 7.978], [0.061, 0.483, 8.784], [2.273, 10.434, 6.363], [5.821, 2.821, 4.996]], "Ni": [[8.772, 8.594, 5.729], [2.004, 9.288, 8.563], [2.227, 3.464, 6.993], [5.197, 9.164, 3.768], [4.474, 6.042, 8.949], [5.834, 7.022, 0.405], [5.437, 1.24, 2.603], [3.133, 5.787, 6.972], [1.389, 0.698, 4.183], [1.581, 6.31, 1.216], [7.083, 10.351, 4.956], [1.563, 5.217, 5.175], [2.911, 8.892, 4.692], [4.275, 0.093, 7.959], [8.043, 7.727, 1.506], [2.877, 4.163, 1.134], [7.099, 9.881, 2.357], [10.373, 8.201, 1.989], [10.282, 7.43, 8.051], [9.648, 0.224, 2.383], [0.486, 3.266, 8.711], [7.018, 3.756, 7.309], [3.282, 2.721, 3.132], [8.107, 6.555, 3.659], [2.027, 2.215, 10.409], [7.909, 7.066, 7.361], [5.624, 6.098, 6.702], [3.253, 5.282, 3.139], [5.758, 5.671, 4.118], [0.381, 1.64, 6.481], [0.216, 5.652, 9.65], [3.963, 1.85, 6.264], [5.157, 4.484, 0.269], [9.7, 5.74, 1.616], [5.605, 0.742, 0.005], [6.795, 2.908, 1.387], [3.827, 4.145, 5.145], [8.752, 4.049, 10.167], [9.882, 6.436, 5.796], [8.108, 2.398, 5.598], [2.17, 1.394, 8.168], [2.765, 8.545, 0.479], [4.716, 8.862, 9.542], [7.824, 0.633, 9.178], [10.102, 3.893, 6.245], [9.217, 9.547, 0.094], [1.044, 10.383, 0.48], [10.027, 2.474, 4.014], [1.098, 4.204, 2.789], [3.764, 7.52, 2.543], [0.152, 9.563, 6.869], [8.525, 0.36, 6.935], [4.217, 2.336, 9.058], [0.413, 8.831, 4.477], [6.533, 9.348, 7.549], [6.835, 5.32, 9.138], [7.494, 3.956, 3.553], [2.219, 6.889, 8.947], [3.106, 0.702, 1.652], [9.888, 1.836, 0.141]], "Si": [[5.153, 4.035, 2.683], [3.183, 0.199, 9.934], [7.911, 0.96, 0.893], [6.134, 7.441, 2.673], [1.706, 2.924, 4.845], [0.953, 5.377, 7.449], [8.754, 8.756, 3.494], [3.657, 6.334, 0.534], [8.747, 9.068, 8.272], [6.166, 7.386, 8.605], [4.354, 2.442, 0.894], [0.609, 3.979, 0.522]]}}, "structure_relaxed_by_dft": {"cubic_cell_side_angstrom": 10.49, "positions_angstrom": {"Al": [[6.985, 9.194, 10.355], [4.858, 9.417, 1.441], [3.681, 0.736, 4.14], [9.803, 4.916, 4.04], [9.563, 0.343, 4.895], [6.335, 1.353, 7.281], [1.036, 1.797, 2.101], [3.89, 6.841, 4.92], [3.943, 8.019, 7.524], [7.74, 5.218, 5.635], [6.563, 7.811, 5.296], [4.888, 9.919, 5.889], [7.286, 5.309, 1.34], [7.727, 1.596, 3.391], [6.681, 2.861, 9.532], [9.175, 3.273, 1.952], [4.667, 4.006, 7.435], [8.69, 6.884, 10.024], [0.639, 8.073, 10.327], [1.555, 7.696, 6.312], [8.904, 2.459, 7.964], [1.633, 9.27, 2.417], [2.675, 4.357, 9.231], [1.308, 6.839, 3.534], [9.039, 5.115, 8.04], [0.07, 0.471, 8.711], [2.252, 10.486, 6.365], [5.843, 2.851, 5.023]], "Ni": [[8.685, 8.641, 5.735], [2.016, 9.307, 8.543], [2.185, 3.476, 6.942], [5.162, 9.21, 3.735], [4.479, 6.009, 8.979], [5.759, 7.065, 0.434], [5.407, 1.286, 2.701], [3.163, 5.801, 6.942], [1.33, 0.617, 4.143], [1.596, 6.357, 1.273], [7.005, 10.427, 4.948], [1.566, 5.237, 5.177], [2.812, 8.946, 4.564], [4.271, 0.112, 7.952], [7.869, 7.757, 1.548], [2.899, 4.197, 1.117], [7.087, 10.009, 2.32], [10.171, 7.979, 2.057], [10.339, 7.47, 8.11], [9.692, 0.191, 2.369], [0.499, 3.263, 8.714], [6.992, 3.809, 7.331], [3.255, 2.733, 3.075], [8.115, 6.586, 3.672], [2.092, 2.232, 10.46], [7.931, 7.061, 7.384], [5.65, 6.119, 6.747], [3.276, 5.3, 3.148], [5.748, 5.572, 4.218], [0.368, 1.658, 6.477], [0.242, 5.651, 9.683], [4.0, 1.874, 6.361], [5.159, 4.443, 0.25], [9.704, 5.645, 1.587], [5.742, 0.788, 0.12], [6.788, 2.889, 1.391], [3.788, 4.104, 5.118], [8.794, 4.012, 10.192], [9.914, 6.513, 5.811], [8.134, 2.435, 5.612], [2.212, 1.452, 8.21], [2.863, 8.562, 0.389], [4.82, 8.988, 9.519], [7.876, 0.616, 9.178], [10.114, 3.929, 6.251], [9.277, 9.515, 0.09], [1.123, 10.445, 0.352], [10.033, 2.479, 4.003], [1.12, 4.187, 2.799], [3.707, 7.566, 2.498], [0.144, 9.542, 6.814], [8.523, 0.356, 6.92], [4.324, 2.337, 9.131], [0.287, 8.801, 4.422], [6.541, 9.307, 7.492], [6.884, 5.343, 9.226], [7.518, 3.988, 3.524], [2.219, 6.884, 8.942], [3.121, 0.572, 1.757], [9.981, 1.808, 0.117]], "Si": [[5.164, 4.004, 2.693], [3.261, 0.233, 9.972], [8.015, 1.006, 0.87], [6.006, 7.32, 2.754], [1.683, 2.892, 4.81], [0.969, 5.409, 7.459], [8.615, 8.834, 3.492], [3.648, 6.294, 0.541], [8.764, 9.076, 8.255], [6.184, 7.377, 8.655], [4.326, 2.397, 0.946], [0.622, 3.965, 0.521]]}}, "run_times": ["tight r²SCAN relaxation in our DFT code, 6 runs (100 atoms): 15 to 44 s each on 16 vCPUs (AMD EPYC, Intel Xeon).", "r²SCAN relaxations in our DFT code at a strain of each sign, 26 runs (100 atoms): 34 to 152 s each on 16 vCPUs (AMD EPYC, Intel Xeon)."]}